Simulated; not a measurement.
{"formula": "ScRh3C", "space_group": "Pm-3m", "property": "core-level shift in X-ray photoemission", "of": {"line": "Rh 3d", "reference": "rhodium, in space group 225"}, "method": {"name": "r²SCAN without spin–orbit coupling, with a core electron lifted to the Fermi level on one atom in a supercell of 40 atoms, and the valence electrons relaxed (ΔSCF). Our own script subtracts the reference crystal's result", "program": "VASP 6.6.1", "known_error": "In our tests on 43 lines of metals it missed the measured shifts by 0.3 eV on average, and Pd's and Pt's in intermetallics were about 0.6 too high."}, "notes": ["A positive shift is a higher binding energy than the reference's. The initial-state part is from the level's depth in the ground state, and the screening part is positive where the hole is screened less well than in the reference. Satellites, vibrations and surfaces are left out.", "The level's depth is from the crystal's own cell, and the screening part from two runs of the supercell with the same settings, with the hole and without. There the hole's atom is a species of its own, and the others may have softer PAW files.", "The reference was calculated at its measured structure."], "values": {"binding_energy_from_the_fermi_level_eV": 307.38, "binding_energy_shift_eV": 0.18, "initial_state_part_eV": -0.12, "screening_part_eV": 0.3, "counted_from": "the Fermi level", "reference_counted_from": "the Fermi level"}, "structure": {"cell": {"a": 4.069}, "sites": [["Sc", "1a", 0, 0, 0], ["Rh", "3c", 0, 0.5, 0.5], ["C", "1b", 0.5, 0.5, 0.5]], "relaxed_in": "r²SCAN", "starting_structure": "a calculated one from the Materials Project"}, "ground_state": {"method": "r²SCAN", "program": "our DFT code", "energy_above_hull_meV_per_atom": 75, "magnetic_order": "none"}, "run_times": {"this_property": ["VASP, r²SCAN ground state with its core levels, 2 runs: 19 s (1 atom, 25×25×25 k-mesh) and 45 s (5 atoms, 1,372 k-points) on 16 vCPUs (AMD EPYC).", "VASP, r²SCAN ΔSCF core-level binding energy from a ground state and a core-hole run, 2 runs: 7.0 min (27 atoms, 4×4×4 k-mesh) and 9.2 min (40 atoms, 54 k-points) on 16 vCPUs (AMD EPYC).", "Together these used 4.6 vCPU-hours.", "Its runs, timed or not, include those on its reference."]}}